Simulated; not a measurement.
{"formula": "Ba2Au3GaGe4", "space_group": "P-4m2", "property": "Bader charges", "method": {"name": "r²SCAN, with Bader's analysis of the density", "program": "our DFT code", "known_error": "In our tests on over 100 crystals, our DFT code's and VASP's mean charges of an element differed by 0.01 e in the median, and by about 0.3 e at most, in perchlorates, where our DFT code's match a calculation with all the electrons."}, "notes": ["Sites are numbered by element in the order of the structure's list, and are given only where an element's atoms differ by 0.05 e or more.", "A Bader charge is not an oxidation state: in a salt it's usually smaller, and in an alloy it also counts how the atoms share the space.", "Our own script averages the atoms' charges, and gives any maximum of the density on a bond between two like atoms of a non-metal or metalloid to those atoms.", "Electrons between the atoms, as in an electride, count as an atom's unless the density has a maximum there.", "The values leave out spin–orbit coupling."], "values": {"mean_charges_e": {"Ba": 1.3, "Au": -0.85, "Ga": 0.11, "Ge": -0.04}, "charges_of_unlike_sites_e": {"Au1": -0.78, "Au2": -0.89, "Ge1": 0.13, "Ge2": 0.14, "Ge3": -0.21}, "mean_basin_volumes_Å3": {"Ba": 25.2, "Au": 25.5, "Ga": 19.1, "Ge": 20.2}}, "structure": {"cell": {"a": 4.615, "c": 10.651}, "sites": [["Ba", "2g", 0, 0.5, 0.2497], ["Au", "1a", 0, 0, 0], ["Au", "2g", 0, 0.5, 0.6229], ["Ga", "1b", 0.5, 0.5, 0], ["Ge", "1c", 0.5, 0.5, 0.5], ["Ge", "1d", 0, 0, 0.5], ["Ge", "2g", 0, 0.5, 0.8699]], "relaxed_in": "r²SCAN", "starting_structure": "a calculated one from the Alexandria database"}, "ground_state": {"method": "r²SCAN", "program": "our DFT code", "energy_above_hull_meV_per_atom": 16, "magnetic_order": "none"}, "run_times": {"this_property": ["Our DFT code, r²SCAN single point with Bader charges (10 atoms, 384 k-points): 42 s on 4 vCPUs (AMD EPYC)."]}}